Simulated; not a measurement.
{"formula": "Mn2ZrF8", "space_group": "C2/m", "property": "refractive index and optical absorption", "method": {"name": "r²SCAN+U by independent particles, moved to HSE06's gap, without excitons, local fields, phonons or spin–orbit coupling", "program": "dft", "known_error": "We have no test on magnets, and in our tests on 54 other crystals with direct gaps over 1.2 eV, it missed the refractive index measured below the gap by 3% on average."}, "notes": ["In a magnet one shift for all transitions is crude, and those within an ion's own shell, which colour many such crystals, are missing.", "The onsets share the error of HSE06's gap. We have no test on such salts of divalent manganese, and in our tests on ten ionic halides without moments, to which it gave 4 to 6 eV, HSE06 was 1.1 to 2.6 eV narrower than the measured band gap.", "The remaining notes are on the crystal's structure and ground state.", "In our tests on five chlorides and bromides, the gap in r²SCAN with a U was up to 1.5 eV too narrow. We have tested no fluoride, whose gap may be several eV too narrow.", "r²SCAN+U can choose the wrong magnetic order, or give one to a crystal that really has none."], "caution": "The crystal's structure or ground state is in some doubt; see the notes after the results.", "values": {"refractive_index_at_long_wavelengths": 1.53, "electronic_permittivity": 2.35, "refractive_index_at_589_nm": 1.55, "refractive_index_at_589_nm_by_polarisation": {"at 26° from c": 1.53, "along b": 1.55, "at 15° from a": 1.56}, "birefringence_at_long_wavelengths": 0.027, "birefringence_at_589_nm": 0.029, "abbe_number": 65, "onset_of_direct_absorption_at_1_per_μm_eV": 5.64, "onset_above_band_gap_eV": 0.08, "onset_of_direct_absorption_at_10_per_μm_eV": 7.04, "direct_absorption_at_589_nm_per_μm": 0, "efficiency_of_an_ideal_solar_cell_0.5_μm_thick_by_direct_absorption_percent": 0.0}, "structure": {"cell": {"a": 9.397, "b": 7.16, "c": 4.411, "beta": 101.5}, "sites": [["Mn", "4i", 0.3651, 0, 0.6869], ["Zr", "2a", 0, 0, 0], ["F", "4i", 0.1481, 0, 0.7311], ["F", "4i", 0.4059, 0, 0.2228], ["F", "8j", 0.1195, 0.2059, 0.242]], "relaxed_in": "r²SCAN+U (U = 1.7 eV on Mn)", "starting_structure": "a calculated one from the Alexandria database"}, "ground_state": {"method": "r²SCAN+U", "program": "dft", "energy_above_hull_meV_per_atom": 61, "magnetic_order": "antiferromagnetic"}, "notes_on_the_results": {"notes": ["Every transition is moved up by 1.21 eV, which makes the least direct gap 5.64 eV, as in HSE06. The band gap in HSE06 is 5.56 eV, and without phonons nothing is absorbed between the two.", "The transition across r²SCAN+U's least direct gap is forbidden or nearly so: its Kane energy 2|p|²/m is under 0.01 eV. No transition at that point up to 3.0 eV higher has a mean Kane energy of 1 eV.", "Some polarisation reaches 1 per μm at 5.64 eV, and at 5.82 eV all of them do, a spread of 0.18 eV. The first polarisation lies nearly perpendicular to the bc plane and the last nearly perpendicular to the ab plane, 63° apart. In between, the strongest absorption falls back to 1.2 per μm, at 5.78 eV.", "Up to 13 eV, the mean ε₂, smoothed by 0.1 eV, has peaks of 0.29 at 6.0 eV, 0.67 at 7.2 eV and 2.5 at 9.6 eV.", "The remaining notes are on the crystal's structure and ground state.", "The crystal lies 61 meV per atom above another structure of this formula, one from our own calculations in space group I-42m."]}, "run_times": {"this_property": ["HSE06 single point with band energies (22 atoms, 18 k-points, bands at 5 k-points, spin-polarised): 35 s on 16 vCPUs (AMD EPYC).", "r²SCAN+U single point with independent-particle optics (22 atoms, 144 k-points, 72-point k-mesh for the optics, 192 bands, k·p interpolation between the k-points, spin-polarised): 73 s on 16 vCPUs (AMD EPYC).", "r²SCAN+U single point with independent-particle optics (22 atoms, 144 k-points, 1 k-point for the optics, 68 empty bands, spin-polarised): 29 s on 16 vCPUs (AMD EPYC).", "Together these used 37 vCPU-minutes."]}}